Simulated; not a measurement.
{"material": "Fd-3m LuIr₂(111) on C2/m TaAs₂(10-1)", "family": "joints between two conductors", "design": {"substrate": "TaAs2", "film": "LuIr2", "fit": 1}, "method": "One abrupt interface between two stoichiometric slabs in vacuum, at 0 K, with the film strained to the substrate. Indices are on the axes of each space group's standard setting. Each crystal was relaxed beforehand in r²SCAN+rVV10 in VASP. The learned potential PET-MAD ranked its faces and endings, and with D3 chose the arrangement, and but for magnetic metals and some other magnets set the film's thinning and inner displacements and each slab's far face, which DFT holds as they are. r²SCAN+rVV10 in our DFT code (PAW, 480 eV, dipole correction) relaxed up to 6 Å on each side of the interface, and the same atoms of each slab alone, for up to three pairs of endings. The values are those of the pair with the highest work of separation less the cost of its two cuts, which is the potential's less what the bare slabs gain in DFT.", "check_against_measurements": {"summary": "The works were compared with published values for 30 pairs. The 6 pairs of solid elements, whose values rest on estimated surface energies, were 0.27 J/m² off (root mean square), but the 24 of a metal on a carbide, nitride or boride, mostly measured as liquid drops and then raised by 28% (the median by which the solid metals' calculated surface energies exceed their liquids' measured surface tensions), were 1.3 J/m² too high on average, and their differences hardly beat predicting none (1.15 against 1.26 J/m²). The work functions of 41 faces, nearly all of elements, were 0.31 eV off, and 0.11 eV too low on average. Works between other compounds, and the distance, are unchecked. About a fifth of the library was added after this comparison: most of its magnets, ordered alloys and semimetals, every crystal of over 24 atoms, and those with Pr, Nd or a noble gas.", "properties": {"work of separation": {"bar": "missed, with an error in a change of 1.18 J/m², against a bar of 0.45 and 1.44 for predicting no change", "least_change_taken_as_resolved": "1.45 J/m²"}, "contact potential": {"bar": "missed, with an error in a change of 0.41 eV, against a bar of 0.30 and 0.82 for predicting no change", "least_change_taken_as_resolved": "0.45 eV"}}}, "known_limit": "Where our DFT code holds a lanthanide's 4f shell in the core, it uses pslibrary's PAW files with an added f projector. That projector was set by agreement with VASP, so a repeat in VASP isn't wholly independent.", "warnings": ["The 4f electrons of Lu are held in the core, as for a trivalent atom, by pslibrary's PAW files with an added f projector that was set by agreement with VASP.", "Nothing tests how far the two crystals would react in time, or whether this interface could be grown. Other faces, endings or oxygen contents can give very different values."], "caution": "Some of these results are doubtful; see the notes after them.", "substrate": {"formula": "TaAs2", "space_group": "C2/m", "lattice_lengths_A": [9.348, 3.406, 7.78], "face": "(10-1)", "cells_in_the_ending": 1, "outer_planes_before_relaxing": "As, As at 0.6 Å, Ta at 1.2 Å, Ta at 1.7 Å", "on_the_relaxed_bare_face": "each element's outermost atom lies at a depth of 0.0 Å for As and 1.2 Å for Ta", "bare_work_function_eV": 5.04}, "film": {"formula": "LuIr2", "space_group": "Fd-3m", "lattice_lengths_A": [7.431, 7.431, 7.431], "face": "(111)", "cells_in_the_ending": 1, "outer_planes_before_relaxing": "Lu, Ir at 0.5 Å, Lu at 1.1 Å, Ir₃ at 2.7 Å", "on_the_relaxed_bare_face": "each element's outermost atom lies at a depth of 0.0 Å for Lu and 0.5 Å for Ir", "note": "The lattice lengths are the unstrained crystal's, and the bare levels the strained film's.", "bare_work_function_eV": 3.86}, "fit": "4 cells of LuIr₂(111) on 3 of TaAs₂(10-1), with [1-21] along [101], in 88.9 Å² and 144 atoms; the film is strained by −2.8% and −4.4% in the plane and +3.5% along its normal", "values": {"work_of_separation_J_per_m2": 2.82, "shortest_distance_across_A": 2.44, "contact_potential_eV": -1.18}, "standard_errors": {}, "definitions": {"work_of_separation_J_per_m2": "The energy to part the interface into two relaxed slabs, with the film still strained.", "shortest_distance_across_A": "The shortest distance between an atom of the substrate and one of the film.", "contact_potential_eV": "The film's work function less the substrate's, on the bare faces that join."}, "search": ["the learned potential PET-MAD, with D3's dispersion, relaxed 48 placings of 3 pairs of endings, and has a work of separation of 3.07 J/m² for this one", "TaAs₂ ends, before relaxing and in one cell of its face, in As, As at 0.6 Å, Ta at 1.2 Å, Ta at 1.7 Å", "LuIr₂ ends, before relaxing and in one cell of its face, in Lu, Ir at 0.5 Å, Lu at 1.1 Å, Ir₃ at 2.7 Å"], "other_endings": ["in the same DFT with LuIr₂ ending in Ir₃, Lu at 1.6 Å, Ir at 2.1 Å, Lu at 2.7 Å, which ranks 0.28 J/m² behind: contact potential +0.44 eV and work of separation 2.52 J/m², with a bare work function of 5.48 eV for LuIr₂ and Ir–As nearest across (its joined cell's furthest atom, of As, moved 2.67 Å; less sure, for a rearranged joined cell)", "in the same DFT with LuIr₂ ending in Lu, Ir₃ at 1.6 Å, which ranks 0.83 J/m² behind: contact potential −2.62 eV and work of separation 1.91 J/m², with a bare work function of 2.42 eV for LuIr₂ and Ir–As nearest across (its joined cell's furthest atom, of As, moved 1.00 Å)"], "bonding": "shortest distance across 2.44 Å (Ir–As, the film's atom first); contacts within 1.17 times their covalent radii and 0.7 Å of both atoms' shortest: Ir–As 6.7 per nm² at 2.44–2.82 Å, Lu–As 20.2 per nm² at 2.68–3.33 Å, Ir–Ta 1.1 per nm² at 2.97 Å, Lu–Ta 3.4 per nm² at 3.07–3.11 Å", "structure": {"cell_A": [[0.0, 8.699, 0.0], [-10.218, 0.0, 0.0], [0.0, 0.0, 40.32]], "symbols": "As As Ta Ta As As As As Ta Ta As As As As Ta Ta As As As As Ta Ta As As As As Ta Ta As As As As Ta Ta As As As As Ta Ta As As As As Ta Ta As As As As Ta Ta As As As As Ta Ta As As As As Ta Ta As As As As Ta Ta As As Ir Ir Ir Lu Ir Lu Ir Ir Ir Lu Ir Lu Ir Ir Ir Lu Ir Lu Ir Ir Ir Lu Ir Lu Ir Ir Ir Lu Ir Lu Ir Ir Ir Lu Ir Lu Ir Ir Ir Lu Ir Lu Ir Ir Ir Lu Ir Lu Ir Ir Ir Lu Ir Lu Ir Ir Ir Lu Ir Lu Ir Ir Ir Lu Ir Lu Ir Ir Ir Lu Ir Lu", "substrate_atoms": 72, "positions_from_the_learned_potential_A": [[-3.41, 8.26, 6.91], [-3.41, 3.19, 7.38], [-5.12, 1.33, 8.08], [-5.11, 7.11, 8.63], [-3.4, 5.06, 8.95], [-3.41, 0.09, 9.81], [-5.11, 2.55, 10.44], [-5.11, 6.25, 11.11], [-3.41, 4.28, 11.6], [-6.81, 1.33, 12.19], [-5.11, 8.06, 12.72], [-5.11, 3.06, 13.36], [-3.41, 5.5, 14.08], [-3.41, 0.5, 14.72], [-5.11, 7.23, 15.25], [-5.11, 4.3, 15.84], [-3.42, 2.32, 16.34], [-3.39, 6.0, 16.99], [-5.12, 8.39, 17.65], [-5.1, 3.43, 18.43], [-3.39, 1.46, 18.83], [-6.81, 7.31, 19.57], [-5.07, 5.48, 20.35], [-5.22, 0.65, 20.45], [-0.0, 8.26, 6.91], [-0.0, 3.19, 7.38], [-1.71, 1.33, 8.08], [-1.71, 7.11, 8.63], [-10.22, 5.06, 8.95], [-0.0, 0.09, 9.81], [-1.7, 2.55, 10.44], [-1.71, 6.25, 11.11], [-0.0, 4.28, 11.6], [-3.41, 1.33, 12.19], [-1.7, 8.06, 12.72], [-1.7, 3.06, 13.36], [0.0, 5.5, 14.08], [-0.0, 0.5, 14.72], [-1.7, 7.23, 15.25], [-1.7, 4.27, 15.84], [-10.2, 2.32, 16.34], [-0.01, 6.0, 16.99], [-1.7, 8.48, 17.61], [-1.7, 3.4, 18.43], [-0.01, 1.46, 18.84], [-3.4, 7.22, 19.31], [-1.7, 5.41, 19.87], [-1.7, 0.17, 20.6], [-6.81, 8.26, 6.91], [-6.82, 3.19, 7.38], [-8.52, 1.33, 8.08], [-8.52, 7.11, 8.63], [-6.81, 5.06, 8.95], [-6.82, 0.09, 9.81], [-8.52, 2.55, 10.44], [-8.52, 6.25, 11.11], [-6.81, 4.28, 11.6], [-10.22, 1.33, 12.19], [-8.52, 8.06, 12.72], [-8.52, 3.06, 13.36], [-6.81, 5.5, 14.08], [-6.81, 0.5, 14.72], [-8.52, 7.23, 15.25], [-8.51, 4.3, 15.84], [-6.81, 2.36, 16.24], [-6.81, 6.05, 17.07], [-8.5, 8.39, 17.65], [-8.52, 3.43, 18.43], [-6.81, 1.46, 18.61], [-0.0, 7.23, 19.31], [-8.54, 5.49, 20.34], [-8.39, 0.65, 20.46], [-8.12, 1.08, 33.38], [-5.54, 1.08, 33.37], [-6.83, 7.59, 33.41], [-4.28, 7.6, 32.02], [-6.84, 0.33, 31.22], [-4.28, 1.83, 30.68], [-5.55, 8.43, 28.98], [-2.97, 8.44, 28.92], [-6.82, 1.95, 29.23], [-4.27, 1.87, 27.41], [-4.29, 7.58, 26.82], [-6.82, 0.37, 26.26], [-2.95, 6.78, 24.69], [-5.55, 6.89, 24.54], [-4.19, 0.35, 24.66], [-6.79, 0.44, 23.03], [-4.28, 1.84, 22.36], [-4.21, 7.56, 22.22], [-3.01, 1.08, 33.38], [-0.43, 1.08, 33.37], [-1.73, 7.59, 33.41], [-9.39, 7.6, 32.02], [-1.73, 0.33, 31.22], [-9.38, 1.83, 30.68], [-0.44, 8.43, 28.98], [-8.08, 8.44, 28.92], [-1.71, 1.95, 29.23], [-9.38, 1.87, 27.41], [-9.38, 7.58, 26.82], [-1.71, 0.42, 26.38], [-8.08, 6.88, 24.56], [-0.45, 6.81, 24.66], [-9.39, 0.38, 24.7], [-1.68, 0.42, 23.35], [-9.42, 1.83, 22.33], [-9.39, 7.58, 22.23], [-0.46, 5.43, 33.38], [-8.1, 5.43, 33.37], [-9.39, 3.24, 33.41], [-6.83, 3.25, 32.02], [-9.39, 4.68, 31.22], [-6.83, 6.18, 30.68], [-8.11, 4.08, 28.98], [-5.52, 4.09, 28.92], [-9.37, 6.3, 29.23], [-6.83, 6.22, 27.41], [-6.86, 3.24, 26.82], [-9.37, 4.73, 26.26], [-5.52, 2.49, 24.72], [-8.05, 2.51, 24.48], [-6.81, 4.71, 24.67], [-9.29, 4.57, 23.0], [-6.82, 6.13, 22.25], [-6.82, 3.33, 21.08], [-5.57, 5.43, 33.38], [-2.99, 5.43, 33.37], [-4.28, 3.24, 33.41], [-1.73, 3.25, 32.02], [-4.28, 4.68, 31.22], [-1.72, 6.18, 30.68], [-3.0, 4.08, 28.98], [-0.41, 4.09, 28.92], [-4.26, 6.3, 29.23], [-1.72, 6.22, 27.41], [-1.73, 3.35, 26.78], [-4.27, 4.73, 26.28], [-0.38, 2.59, 24.71], [-2.98, 2.59, 24.62], [-1.7, 4.66, 24.06], [-4.39, 4.55, 23.04], [-1.69, 6.38, 22.11], [-1.74, 3.06, 21.54]], "relaxed_positions_A": [[-3.41, 8.26, 6.91], [-3.41, 3.19, 7.38], [-5.12, 1.33, 8.08], [-5.11, 7.11, 8.63], [-3.4, 5.06, 8.95], [-3.41, 0.09, 9.81], [-5.11, 2.55, 10.44], [-5.11, 6.25, 11.11], [-3.41, 4.28, 11.6], [-6.81, 1.33, 12.19], [-5.11, 8.06, 12.72], [-5.11, 3.06, 13.36], [-3.41, 5.5, 14.08], [-3.41, 0.5, 14.72], [-5.11, 7.23, 15.25], [-5.11, 4.29, 15.83], [-3.42, 2.31, 16.34], [-3.4, 6.01, 16.98], [-5.12, 8.41, 17.66], [-5.11, 3.43, 18.44], [-3.4, 1.46, 18.83], [-6.81, 7.31, 19.57], [-5.08, 5.53, 20.41], [-5.21, 0.68, 20.49], [-0.0, 8.26, 6.91], [-0.0, 3.19, 7.38], [-1.71, 1.33, 8.08], [-1.71, 7.11, 8.63], [-10.22, 5.06, 8.95], [-0.0, 0.09, 9.81], [-1.7, 2.55, 10.44], [-1.71, 6.25, 11.11], [-0.0, 4.28, 11.6], [-3.41, 1.33, 12.19], [-1.7, 8.06, 12.72], [-1.7, 3.06, 13.36], [0.0, 5.5, 14.08], [0.0, 0.5, 14.72], [-1.7, 7.23, 15.25], [-1.7, 4.27, 15.83], [-10.2, 2.31, 16.35], [-0.01, 6.01, 16.99], [-1.7, 8.48, 17.63], [-1.71, 3.41, 18.43], [-0.02, 1.45, 18.84], [-3.4, 7.24, 19.34], [-1.71, 5.39, 19.93], [-1.72, 0.18, 20.63], [-6.81, 8.26, 6.91], [-6.82, 3.19, 7.38], [-8.52, 1.33, 8.08], [-8.52, 7.11, 8.63], [-6.81, 5.06, 8.95], [-6.82, 0.09, 9.81], [-8.52, 2.55, 10.44], [-8.52, 6.25, 11.11], [-6.81, 4.28, 11.6], [-10.22, 1.33, 12.19], [-8.52, 8.06, 12.72], [-8.52, 3.06, 13.36], [-6.81, 5.5, 14.08], [-6.81, 0.5, 14.72], [-8.52, 7.23, 15.25], [-8.52, 4.29, 15.83], [-6.82, 2.35, 16.26], [-6.81, 6.04, 17.05], [-8.52, 8.41, 17.67], [-8.52, 3.44, 18.44], [-6.82, 1.44, 18.64], [-0.02, 7.24, 19.36], [-8.53, 5.51, 20.38], [-8.4, 0.69, 20.5], [-8.13, 1.11, 33.45], [-5.55, 1.11, 33.45], [-6.84, 7.62, 33.49], [-4.29, 7.63, 32.09], [-6.85, 0.36, 31.29], [-4.28, 1.87, 30.76], [-5.56, 8.46, 29.05], [-2.98, 8.47, 29.0], [-6.82, 1.98, 29.3], [-4.28, 1.9, 27.48], [-4.29, 7.61, 26.88], [-6.82, 0.41, 26.35], [-2.94, 6.79, 24.78], [-5.52, 6.92, 24.57], [-4.16, 0.38, 24.74], [-6.77, 0.5, 23.11], [-4.29, 1.87, 22.42], [-4.21, 7.62, 22.28], [-3.02, 1.11, 33.45], [-0.44, 1.11, 33.45], [-1.73, 7.62, 33.49], [-9.4, 7.63, 32.09], [-1.74, 0.36, 31.29], [-9.39, 1.87, 30.76], [-0.45, 8.46, 29.05], [-8.08, 8.47, 29.0], [-1.71, 1.98, 29.3], [-9.39, 1.9, 27.48], [-9.39, 7.61, 26.88], [-1.71, 0.44, 26.46], [-8.05, 6.93, 24.66], [-0.44, 6.84, 24.69], [-9.41, 0.43, 24.79], [-1.66, 0.46, 23.41], [-9.42, 1.86, 22.39], [-9.34, 7.63, 22.3], [-0.47, 5.46, 33.45], [-8.1, 5.46, 33.45], [-9.4, 3.27, 33.49], [-6.84, 3.28, 32.09], [-9.4, 4.71, 31.29], [-6.84, 6.22, 30.76], [-8.11, 4.11, 29.05], [-5.53, 4.12, 29.0], [-9.38, 6.33, 29.3], [-6.83, 6.25, 27.48], [-6.87, 3.29, 26.88], [-9.36, 4.76, 26.3], [-5.5, 2.52, 24.82], [-8.02, 2.54, 24.51], [-6.83, 4.73, 24.71], [-9.25, 4.62, 23.02], [-6.82, 6.2, 22.32], [-6.77, 3.36, 21.03], [-5.57, 5.46, 33.45], [-3.0, 5.46, 33.45], [-4.29, 3.27, 33.49], [-1.73, 3.28, 32.09], [-4.29, 4.71, 31.29], [-1.73, 6.22, 30.76], [-3.0, 4.11, 29.05], [-0.42, 4.12, 29.0], [-4.27, 6.33, 29.3], [-1.72, 6.25, 27.48], [-1.73, 3.33, 26.85], [-4.28, 4.76, 26.34], [-0.37, 2.66, 24.75], [-2.96, 2.64, 24.62], [-1.69, 4.7, 24.02], [-4.41, 4.6, 23.09], [-1.67, 6.5, 22.13], [-1.74, 3.09, 21.6]], "largest_force_eV_per_A": 0.071}, "notes_on_the_results": {"warnings": ["TaAs₂ has few states at its Fermi level, which its faces, strain or doping can therefore move, and it's calculated without spin–orbit coupling."]}, "run_times": ["structure search with the learned potential PET-MAD and D3 (144 atoms): 273 s on 16 vCPUs (AMD EPYC).", "r²SCAN+rVV10 relaxation of a slab in our DFT code, 10 runs (72 to 144 atoms): 451 to 4,899 s each on 16 vCPUs (Intel Xeon).", "r²SCAN+rVV10 single point of a slab in our DFT code, 3 runs (144 atoms): 1,475 to 4,167 s each on 60 vCPUs (AMD EPYC, Intel Xeon).", "r²SCAN+rVV10 relaxation of a slab in our DFT code (72 atoms): 85 s on 16 vCPUs (AMD EPYC).", "r²SCAN+rVV10 single point of a slab in our DFT code (72 atoms): 416 s on 16 vCPUs (Intel Xeon).", "r²SCAN+rVV10 single point of a slab in our DFT code, 3 runs (72 atoms): 1,141 to 1,975 s each on 16 vCPUs (Intel Xeon)."]}